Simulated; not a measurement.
{"film": "amorphous Ga–Zn oxide (Ga:Zn = 5:1)", "defect": "one added H", "method": "Plane-wave PAW DFT in VASP 6.6.1, with the potentials In_d, Ga_d_GW, Zn, O and H, at 450 eV, in a periodic amorphous cell of about 72 metal atoms, made self-consistent at the one k-point (¼, ¼, ¼). Each run begins with a rough one in PBEsol, which in a charged cell gives a BRMIX warning, as it starts from neutral atoms. Every run is a single point at a structure that r²SCAN relaxed in our DFT code, in a cell that a learned potential had quenched. A defect's structure is a minimum from a search about one site. It needn't be the lowest there, nor its charge the stable one. The cell has one defect for about 100 O, and a uniform background cancels any charge. Its O are matched to the perfect film's by the least movement, which also names any vacant site, and a distance from the defect is from the nearest of that site and its H. r²SCAN and LAK are meta-GGAs, and HSE06 is a screened hybrid. A hyperfine coupling, as ESR or ENDOR sees it, is between the cell's one unpaired electron and a nucleus, with the atoms at rest, scalar relativity and no spin–orbit coupling. It has an isotropic (Fermi contact) part and a dipolar one, and its principal values include both. The core's polarisation is included for O, and left out for the metals. The nuclear g-factors are 5.586 for ¹H, −0.758 for ¹⁷O, 1.231 for ¹¹⁵In, 1.344 for ⁶⁹Ga and 0.350 for ⁶⁷Zn, from PySCF's table. An atom's spin is that within its own sphere, so the atoms' spins add up to less than one, and H's small sphere holds only about 37% of a neutral H atom's. The spread is the share of the atoms over which the spin lies, by the participation ratio of their spins' sizes. The pattern's standard deviation is that in field of all the ESR lines together, resolved splittings included, from the couplings of all the cell's In, Ga and H, taken as those isotopes, over all directions, at a g of 2 and in a much greater field. It isn't one line's width, and where one nucleus gives most of it, ESR may see separate lines. In, Ga and Zn count as bonded to O within 2.65, 2.35 and 2.5 Å, and to H within 2.45, 2.2 and 2.25, and H to O within 1.3.", "film's_making": "The film is modelled by 8 cubic, periodic and stoichiometric cells of 174 atoms, with no surface and no hydrogen of their own. A learned potential cooled each from a melt, at 10 K/ps from 1,900 to 700 K, at no pressure. r²SCAN relaxed the cells to zero pressure, though a cube keeps a shear stress of about 1 GPa, and aged them: it put a vacancy (neutral, and +2) or a proton at each O, or a hydride beside each metal atom, relaxed, undid that and relaxed again, and kept any form that was over 0.04 eV lower with no O–O or metal–metal bond. A wider search can still find lower ones. A sputtered or ALD film isn't made so, and its structure may differ.", "known_errors": "Such a form is almost never the stable one, and many sites have none. Of about 2,100, 99% lay over the mean of the two neighbouring charges in HSE06, and a neutral H atom by 1.7 to 3.2 eV. In eight small radicals in r²SCAN, each element's largest principal values were on average within 3% of those of PySCF with all electrons. In another, whose spin lies in a p orbital of O, r²SCAN's isotropic part there was 50% too large, and HSE06's 4%. At a Zn with spin in its d shell, the core's term that is left out can exceed the isotropic coupling. In six defects' cells in r²SCAN, four k-points moved the largest isotropic coupling by at most 3%, though in three the gap closed, so a larger cell, which wasn't tried, might not hold the electron so. LAK's and HSE06's values are at r²SCAN's structure, and would differ at their own. No second code has repeated a film.", "lab_check": "Against the largest principal values at ten nuclei, of interstitial Zn in ZnSe, H in CaF₂, muonium in MgO and the radicals ZnH, GaO and InO, HSE06's median miss was 5%, with eight within 30%, which passes our bars of 15% and three quarters. r²SCAN's was 5%, and LAK's 6%. But the only Ga and In among them, in GaO and InO, were 46 and 68% too small in HSE06, 30 and 44% in r²SCAN, and 10 and 12% in LAK. We found no measured coupling of a vacancy, or in a film.", "series": "Hyperfine couplings: added H atoms in amorphous Ga–Zn oxide (Ga:Zn = 5:1)", "cell": {"name": "cell 6, site 141", "atoms_with_no_defect": "Ga60 Zn12 O102", "side_Å": 12.78, "film's_density_g/cm³": 5.2}, "charge": "0", "hydrogen_is": "H on metal", "atoms_within_4_Å_of_the_defect_or_described_below,_by_their_numbers_in_this_cell,_xyz_in_Å": "H 174: 0.00 0.00 0.00; Zn 61: 0.08 -0.25 1.84; Ga 48: -1.88 0.46 -0.17; O 92: 1.87 0.14 1.02; O 72: 0.86 0.49 -1.92; Ga 51: 2.03 -0.38 -0.73; O 77: -1.50 -1.03 -1.32; O 150: -1.39 0.94 1.52; O 159: -0.76 -2.10 1.18; O 141: -1.41 1.88 -1.25; O 96: 1.47 -2.15 -0.78; Ga 57: -0.52 -0.41 -2.80; Zn 66: 0.58 2.42 -1.47; Ga 27: 0.79 -3.01 0.71; O 91: 1.31 2.93 0.44; Ga 43: 2.52 1.87 1.29; O 125: -3.63 -0.07 0.07; O 94: 0.37 -0.56 3.71; O 166: 1.86 -2.49 2.15; O 124: 3.57 -0.06 -1.66; Ga 56: -2.97 -2.20 -1.40; Ga 49: -1.81 2.29 2.70", "electrons": "one fewer than O²⁻, OH⁻, H⁻ and H₂ need, as with a neutral H atom or a hole on O", "energy_over_the_mean_of_the_two_neighbouring_charges'_forms_(at_−1,_the_one_that_was_searched_as_H⁻_on_metal)_in_HSE06_in_dft,_which_is_positive_if_this_form_is_never_the_stable_one_eV": 2.31, "spin's_spread": {"r²SCAN": 0.031, "LAK": 0.031, "HSE06": 0.029}, "atom_with_the_most_spin_in_its_sphere": {"r²SCAN": "H 174", "LAK": "H 174", "HSE06": "H 174"}, "nuclei,_which_are_any_H_and_the_atoms_with_the_most_spin_or_contact_density": [{"nucleus": "¹H of atom 174", "neighbours_(and_how_many_O_each_metal_has)": "Zn at 1.86 Å (4 O), Ga at 1.94 Å (4 O), Ga at 2.19 Å (4 O); nearest O at 2.13 and 2.16 Å", "spin_in_s,_p_and_d": {"r²SCAN": "0.273 0.002 0.000", "LAK": "0.276 0.002 0.000", "HSE06": "0.289 0.001 0.000"}, "isotropic_coupling_MHz": {"r²SCAN": 1068, "LAK": 1071, "HSE06": 1108}, "principal_values_MHz": {"r²SCAN": [1062, 1066, 1075], "LAK": [1065, 1069, 1078], "HSE06": [1102, 1106, 1115]}}, {"nucleus": "¹⁷O of atom 92", "neighbours_(and_how_many_O_each_metal_has)": "Ga at 1.83 Å (4 O), Ga at 1.87 Å (4 O), Zn at 2.01 Å (4 O); H at 2.13 Å", "from_the_defect_Å": 2.13, "in_the_perfect_film": "Ga at 1.81 Å (4 O), Ga at 1.86 Å (4 O), Zn at 1.96 Å (4 O)", "moved_from_there_Å": 0.15, "spin_in_s,_p_and_d": {"r²SCAN": "0.005 0.099 0.000", "LAK": "0.006 0.106 0.000", "HSE06": "0.006 0.096 0.000"}, "isotropic_coupling_MHz": {"r²SCAN": -45.6, "LAK": -49.4, "HSE06": -43.9}, "principal_values_MHz": {"r²SCAN": [-25.5, -25.7, -85.4], "LAK": [-29.5, -89.4], "HSE06": [-24.3, -24.5, -83.0]}}, {"nucleus": "¹⁷O of atom 72", "neighbours_(and_how_many_O_each_metal_has)": "Ga at 1.87 Å (4 O), Ga at 1.88 Å (4 O), Zn at 2.01 Å (5 O); H at 2.16 Å", "from_the_defect_Å": 2.16, "in_the_perfect_film": "Ga at 1.85 Å (4 O), Ga at 1.85 Å (4 O), Zn at 1.99 Å (5 O)", "moved_from_there_Å": 0.03, "spin_in_s,_p_and_d": {"r²SCAN": "0.003 0.083 0.000", "LAK": "0.003 0.090 0.000", "HSE06": "0.003 0.079 0.000"}, "isotropic_coupling_MHz": {"r²SCAN": -24.3, "HSE06": -21.1}, "principal_values_MHz": {"r²SCAN": [-7.3, -7.5, -58.1], "LAK": [-12.0, -12.2, -63.6], "HSE06": [-4.8, -5.1, -53.3]}}, {"nucleus": "⁶⁷Zn of atom 61", "neighbours": "O at 1.92, 1.92, 2.01 and 2.14 Å; H at 1.86 Å; nearest metal Ga at 2.88 Å", "from_the_defect_Å": 1.86, "in_the_perfect_film": "O at 1.90, 1.91, 1.96 and 2.09 Å; nearest metal Ga at 2.85 Å", "moved_from_there_Å": 0.08, "spin_in_s,_p_and_d": {"r²SCAN": "-0.005 -0.002 0.041", "LAK": "-0.005 -0.004 0.043", "HSE06": "-0.005 -0.001 0.034"}, "isotropic_coupling_MHz": {"r²SCAN": -23.2, "LAK": -22.5, "HSE06": -21.1}, "principal_values_MHz": {"r²SCAN": [-12.6, -26.4, -30.5], "LAK": [-11.5, -25.9, -30.2], "HSE06": [-11.2, -24.4, -27.8]}}, {"nucleus": "⁶⁹Ga of atom 48", "neighbours": "O at 1.83, 1.84, 1.85 and 1.91 Å; H at 1.94 Å; nearest metal Zn at 2.90 Å", "from_the_defect_Å": 1.94, "in_the_perfect_film": "O at 1.81, 1.84, 1.84 and 1.88 Å; nearest metal Zn at 3.00 Å", "moved_from_there_Å": 0.04, "spin_in_s,_p_and_d": {"r²SCAN": "-0.004 0.001 0.014", "LAK": "-0.004 0.000 0.013", "HSE06": "-0.004 0.002 0.015"}, "isotropic_coupling_MHz": {"r²SCAN": -77.3, "LAK": -81.5, "HSE06": -85.2}, "principal_values_MHz": {"r²SCAN": [-60.0, -84.0, -87.8], "LAK": [-63.9, -88.9, -91.7], "HSE06": [-67.0, -92.3, -96.1]}}, {"nucleus": "⁶⁹Ga of atom 49", "neighbours": "O at 1.80, 1.84, 1.89 and 1.91 Å; nearest metal Ga at 2.88 Å", "from_the_defect_Å": 3.98, "in_the_perfect_film": "O at 1.80, 1.85, 1.89 and 1.91 Å; nearest metal Ga at 2.91 Å", "moved_from_there_Å": 0.08, "spin_in_s,_p_and_d": {"r²SCAN": "0.002 0.005 0.003", "LAK": "0.002 0.005 0.003", "HSE06": "0.002 0.006 0.003"}, "isotropic_coupling_MHz": {"r²SCAN": 36.6, "LAK": 31.4, "HSE06": 33.1}, "principal_values_MHz": {"r²SCAN": [31.6, 32.0, 46.3], "LAK": [26.3, 26.7, 41.3], "HSE06": [28.1, 28.5, 42.6]}}, {"nucleus": "⁶⁹Ga of atom 51", "neighbours": "O at 1.82, 1.83, 1.86 and 1.88 Å; H at 2.19 Å; nearest metal Ga at 3.01 Å", "from_the_defect_Å": 2.19, "in_the_perfect_film": "O at 1.81, 1.83, 1.85 and 1.86 Å; nearest metal Ga at 3.00 Å", "moved_from_there_Å": 0.05, "spin_in_s,_p_and_d": {"r²SCAN": "-0.003 -0.006 0.000", "LAK": "-0.004 -0.006 -0.001", "HSE06": "-0.004 -0.006 0.000"}, "isotropic_coupling_MHz": {"r²SCAN": -58.7, "LAK": -60.5, "HSE06": -60.7}, "principal_values_MHz": {"r²SCAN": [-56.6, -59.1, -60.2], "LAK": [-58.0, -61.5, -62.1], "HSE06": [-58.6, -61.2, -62.4]}}], "ESR_pattern's_standard_deviation_mT": {"whole": {"r²SCAN": 19.6, "LAK": 19.7, "HSE06": 20.3}, "without_the_nucleus_that_adds_most": {"r²SCAN": 4.3, "LAK": 4.5, "HSE06": 4.5}}, "run_times": ["r²SCAN single point with spin, and hyperfine couplings, in VASP (175 atoms): 1,397 s on 16 vCPUs (AMD EPYC).", "LAK single point with spin, and hyperfine couplings, in VASP (175 atoms): 2,137 s on 16 vCPUs (AMD EPYC).", "HSE06 single point with spin, and hyperfine couplings, in VASP (175 atoms): 5,192 s on 32 vCPUs (AMD EPYC)."]}